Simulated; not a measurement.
{"formula": "FeNbTe3", "space_group": "P2_1/m", "property": "magnetocrystalline anisotropy and orbital moments", "method": {"name": "r²SCAN with spin–orbit coupling, by second variation with a local stand-in for r²SCAN's exchange–correlation kernel in the spins' response", "program": "dft", "known_error": "Our tests hardly cover such a crystal, and so don't give its error."}, "notes": ["These values belong to the calculated collinear order, which may well not be the real one, and another order would have others.", "In the calculated order, spins are opposed in all of the Fe–Fe pairs at 2.95 Å and in none at 3.69 Å. The real crystal's pattern can be another.", "Orbital moments are means over a site's atoms, within atomic spheres, in second variation, and positive where parallel to the atom's spin.", "With 4d and 5d ions we have set three insulators against measurements, whose sizes are uncertain by a factor of two or three. For SrRu₂O₆ and NaOsO₃ r²SCAN gave the measured easy axis, but a smaller size, by up to about five times, or fifteen with canting left out. For (NH₄)₂ReF₆, with rubidium standing in for its ammonium, it gave about twice the size that a powder's susceptibility suggests, and the other sign.", "The finest k-mesh has 560 points, with 150 empty bands and a smearing of 0.05 eV.", "The anisotropy is for 0 K, and includes the dipolar energy. We haven't tested the orbital moments against measurements.", "An element's sites are numbered as they come in the structure.", "The remaining notes are on the crystal's structure and ground state.", "r²SCAN's large moments can open a gap in a chalcogenide or pnictide of Fe, Co or Ni that is really a metal, as FeSe is, though a real gap may also be over twice as wide.", "r²SCAN+rVV10 can choose the wrong magnetic order, or give one to a crystal that really has none."], "caution": "Some of these results are doubtful; see the notes after them.", "structure": {"cell": {"a": 7.615, "b": 3.689, "c": 10.475, "beta": 114.43}, "sites": [["Fe", "2e", 0.0354, 0.25, 0.4036], ["Nb", "2e", 0.9625, 0.25, 0.8028], ["Te", "2e", 0.2291, 0.25, 0.6777], ["Te", "2e", 0.3239, 0.25, 0.3401], ["Te", "2e", 0.7813, 0.25, 0.9977]], "relaxed_in": "r²SCAN+rVV10", "starting_structure": "a calculated one, made by putting other elements into a structure from the Materials Project or the Crystallography Open Database and relaxing it with the learned potential PET-OMat"}, "values": {"anisotropy_constant_MJ_per_m3": 0.2, "anisotropy_energy_meV_per_magnetic_atom": 0.16, "easy_axis": "b", "hard_axis": "[−0.46 0 1]", "direction_is_clear_of_the_known_error": null, "orbital_moments_μB": {"spins along b": {"Fe": 0.104, "Nb": -0.002, "Te1": 0.002, "Te3": 0.002}, "spins along [1 0 0.48]": {"Fe": 0.082, "Nb": -0.004, "Te1": -0.006, "Te3": 0.006}}}, "ground_state": {"method": "r²SCAN+rVV10", "program": "dft", "energy_above_hull_meV_per_atom": 6, "magnetic_order": "antiferromagnetic"}, "notes_on_the_results": {"notes": ["These values may be far off, even in sign, since it is an insulator whose Nb has 0 of one spin's d orbitals, and none of the other's, over 80% full.", "Spin–orbit coupling is added to the collinear state by second variation. In r²SCAN the spin moments within atomic spheres are Fe ±2.85, Nb ±0.48 μB. The magnetic atoms are taken to be those of Fe. Without spin–orbit coupling, and on a rough k-mesh, the gap is about 0.2 eV.", "The easiest direction comes out as b. Spins along [1 0 0.48] cost 0.164 meV per magnetic atom more, and along [−0.46 0 1], the hardest, 1.435. The barrier between the first two is K = 0.197 MJ/m³, to within about 0.009 from the k-points and their smearing. In our tests on insulators semilocal functionals have missed by as much as this K, so which direction is easiest is in some doubt.", "In meV per magnetic atom, the energy along [1 0 0.48] less that along b is made of +0.169 from spin–orbit coupling in second variation and −0.004 from the dipolar fields of every atom's moment, an anion's too (without a sample's shape). Half the change in each element's spin–orbit energy is Fe +0.329, Nb −0.175, Te +0.016. That splits what two elements cause together equally between them, and would add up to the first part if second order were exact."]}, "run_times": {"this_property": ["r²SCAN single point with force-theorem magnetic anisotropy, 2 runs (10 atoms, 70 k-points, spin-polarised): 65 s and 4.2 min (560-point k-mesh for the non-self-consistent bands) on 16 vCPUs (AMD EPYC).", "pymatgen, Ewald sums of magnetic dipoles: 1 s on 4 vCPUs (Intel Xeon).", "Together these used 84 vCPU-minutes."]}}